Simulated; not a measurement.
{"formula": "NpOI", "space_group": "P4/nmm", "property": "refractive index and optical absorption", "method": {"name": "r²SCAN+rVV10 by independent particles, moved to HSE06's gap, without excitons, local fields, phonons or spin–orbit coupling", "program": "dft", "known_error": "We have no test on magnets, and in our tests on 54 other crystals with direct gaps over 1.2 eV, it missed the refractive index measured below the gap by 3% on average."}, "notes": ["Spin–orbit coupling, which is left out, splits a partly filled f shell, and may change the gap and this spectrum markedly.", "The onsets share the error of HSE06's gap. We have no test on such magnets, and in our tests on four magnetic dioxides of actinides HSE06 missed the measured gap by 0.3 eV on average.", "The remaining notes are on the crystal's structure and ground state.", "A partly filled 5f shell has several states in r²SCAN, and a calculation can end in one that is up to 0.1 eV per atom above the lowest, with another gap and another ranking of the magnetic orders.", "The ground state's moments on neptunium are the spins alone, without the orbital moments that spin–orbit coupling brings. The real moments on neptunium, and their order, may be quite different, or they may vanish.", "r²SCAN puts the filled 5f levels of neptunium too high and the empty ones too low, so the real gap may be much wider than r²SCAN's, as it was by 1.5 to 2 eV in our tests of three dioxides.", "With spin–orbit coupling a gap in r²SCAN+rVV10 is usually too narrow, so it needn't be nearer the real one than the gap without.", "r²SCAN+rVV10 can choose the wrong magnetic order, or give one to a crystal that really has none."], "caution": "Some of these results are doubtful; see the notes after them.", "values": {"refractive_index_at_long_wavelengths": 2.23, "electronic_permittivity": 4.98, "refractive_index_at_589_nm": 2.34, "refractive_index_at_589_nm_by_polarisation": {"across c": 2.39, "along c": 2.22}, "birefringence_at_long_wavelengths": 0.141, "birefringence_at_589_nm": 0.189, "abbe_number": 12, "onset_of_direct_absorption_at_1_per_μm_eV": 2.94, "onset_above_band_gap_eV": 0.12, "onset_of_direct_absorption_at_10_per_μm_eV": 2.97, "direct_absorption_at_589_nm_per_μm": 0, "efficiency_of_an_ideal_solar_cell_0.5_μm_thick_by_direct_absorption_percent": 5.1}, "structure": {"origin_choice": 2, "cell": {"a": 4.08, "c": 8.918}, "sites": [["Np", "2c", 0.25, 0.25, 0.127], ["O", "2a", 0.75, 0.25, 0], ["I", "2c", 0.25, 0.25, 0.6717]], "relaxed_in": "r²SCAN+rVV10", "starting_structure": "a measured one from the Crystallography Open Database"}, "ground_state": {"method": "r²SCAN+rVV10", "program": "dft", "energy_above_hull_meV_per_atom": 0, "magnetic_order": "antiferromagnetic", "kind_of_order_is_decided_in_this_method": false}, "notes_on_the_results": {"notes": ["Every transition is moved up by 1.52 eV, which makes the least direct gap 2.94 eV, as in HSE06. The band gap in HSE06 is 2.82 eV, and without phonons nothing is absorbed between the two.", "The transition across r²SCAN+rVV10's least direct gap is weak: its Kane energy 2|p|²/m is 0.05 eV, as a mean over polarisations (0.08 across c and 0.00 along c). No transition at that point up to 3.0 eV higher has a mean Kane energy of 1 eV. But absorption is strong just above that gap, so the transition across the least direct gap doesn't describe the edge.", "Some polarisation reaches 1 per μm at 2.94 eV, and at 3.09 eV all of them do, a spread of 0.15 eV. By axis, it is first reached at 2.94 eV across c and 3.08 eV along c.", "Up to 10 eV, the mean ε₂, smoothed, has peaks of 2.0 at 4.1 eV, 6.3 at 7.2 eV and 7.3 at 9.2 eV.", "Sunlight (AM1.5G) offers 2.9 mA/cm² above the band gap of 2.82 eV, of which a film 500 nm thick on a mirror, with no reflection at its front, absorbs 2.2 by direct transitions. With only the radiative loss of a perfect absorber with that gap, a film's efficiency would be 5.1%. That is as uncertain as the absorption near the edge.", "The shift exceeds the gap that it corrects, so the strength of the absorption near the edge is uncertain. Where that absorption is strong, the index is uncertain too, even at long wavelengths. In a magnet one shift for all transitions is crude, and those within an ion's own shell, which colour many such crystals, are missing. Local fields would lower the index and the absorption most for light polarised perpendicular to its layers. In our tests on four layered semiconductors, that index less the one within the layers was 0.2 to 0.6 too high, so a large birefringence may be half the real one, and a small one many times too small or of the wrong sign. With Np, spin–orbit coupling could lower the edge by anything from almost nothing to about 1.2 eV, depending on which states form it. If p, d or f levels of Np and I form a band edge, spin–orbit coupling mixes them, which can brighten a weak or forbidden transition, though not one that parity forbids, and can shrink the spread between polarisations. r²SCAN+rVV10 misplaces the f levels of Np, so the transitions from or to them are unreliable.", "The order of its spins splits polarisations that the given structure makes alike, so the spread of the onsets is unsure, and the birefringence may owe something to that order.", "The remaining notes are on the crystal's structure and ground state.", "The magnetic order is undecided, since the states that were compared may fill their orbitals differently.", "In rougher runs, whose k-points may differ, another magnetic order has nearly the lowest one's energy, and a gap in r²SCAN+rVV10 that is about 0.3 eV narrower. Relaxing the crystal in its magnetic order failed or led to another order, so its structure is not its own minimum.", "An earlier run with moments ended about 11 meV per atom below the ground state that is given, in a state of the electrons that the final runs didn't find again. So the crystal's energy is probably too high by about that, and the differences between its magnetic orders are in doubt."]}, "run_times": {"this_property": ["HSE06 single point with band energies, 2 runs (12 atoms, 45 k-points, bands at 10 k-points, spin-polarised): 14 to 31 min each on 16 vCPUs (AMD EPYC).", "PBEsol+U single point, 2 runs (12 atoms, 8 k-points, spin-polarised): 12 to 26 s each on 4 vCPUs (AMD EPYC).", "PBEsol+U search for the lowest filling of the orbitals (12 atoms, 8 k-points, spin-polarised, light settings): 3.5 min on 4 vCPUs (AMD EPYC).", "r²SCAN+rVV10 single point with independent-particle optics, 2 runs (12 atoms, 126 k-points, spin-polarised): 3.2 min (1 k-point for the optics, 67 empty bands) and 8.8 min (103 empty bands) on 16 vCPUs (AMD EPYC).", "Together these used 15 vCPU-hours."]}}